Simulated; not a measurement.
{"material": "amorphous Al₆₅Hf₁₉Ti₁₆ oxide", "nominal_atomic_percent": {"Al": 24.3, "Hf": 7.1, "O": 62.62, "Ti": 5.98}, "how_its_cells_were_made": "The learned potential PET-MAD-S 1.6 cooled 6 melts of about 99 atoms (starting temperature 3000 to 3600 K) at 65 to 79 K/ps, with its pressure corrected to DFT's, to 45% of their starting temperature, and then to 300 K in a few ps. VASP, in r²SCAN+rVV10 without spin, then relaxed each glass's atoms and volume at 0 K. Springs kept the hot anions from pairing. So fast a quench leaves more disorder than a real glass has, and the composition may really crystallise or unmix.", "cell": "Number 6 of 6. One cell's values scatter about the glass's.", "atoms_in_the_cell": {"Al": 24, "Hf": 7, "O": 62, "Ti": 6}, "structure": {"method": "A learned potential's quench, last relaxed in r²SCAN+rVV10 by our DFT code.", "cubic_cell_side_angstrom": 10.342, "positions_angstrom": {"Al": [[2.16, 6.75, 4.23], [9.26, 10.31, 3.06], [0.11, 6.28, 9.47], [8.33, 2.73, 1.05], [3.3, 6.55, 7.03], [2.34, 0.84, 7.89], [5.34, 1.05, 7.24], [1.82, 8.29, 9.2], [1.16, 8.9, 6.44], [3.46, 1.78, 1.51], [7.46, 8.32, 3.06], [1.75, 3.83, 0.25], [2.72, 1.04, 5.06], [1.76, 3.87, 6.49], [2.35, 6.46, 1.48], [2.28, 9.51, 2.57], [5.56, 7.76, 5.11], [0.47, 1.13, 1.24], [4.1, 10.12, 10.02], [9.96, 9.89, 8.81], [5.8, 2.26, 9.59], [7.08, 5.26, 3.21], [4.62, 5.29, 4.13], [9.81, 7.41, 4.53]], "Hf": [[8.51, 0.68, 6.49], [8.32, 7.7, 7.5], [1.66, 3.84, 3.48], [7.65, 5.27, 9.66], [7.5, 10.26, 10.27], [5.47, 0.73, 4.12], [5.21, 7.35, 9.8]], "O": [[6.3, 6.11, 0.77], [7.03, 4.75, 7.54], [9.79, 9.28, 6.7], [6.58, 1.02, 8.6], [1.45, 7.07, 0.09], [7.13, 7.19, 9.08], [0.35, 6.49, 3.27], [3.83, 7.02, 5.33], [2.01, 2.65, 5.08], [10.24, 8.02, 8.88], [9.28, 5.97, 0.45], [8.86, 8.8, 4.06], [4.47, 1.48, 0.06], [4.33, 1.29, 5.71], [3.09, 4.81, 7.27], [2.9, 0.01, 1.12], [9.32, 0.94, 4.61], [10.05, 3.91, 3.44], [1.89, 0.14, 6.32], [9.32, 1.73, 2.14], [3.88, 6.17, 0.63], [2.09, 7.74, 7.47], [7.0, 1.74, 0.6], [1.69, 5.19, 5.17], [7.89, 9.62, 1.94], [9.59, 0.19, 0.09], [0.91, 2.31, 10.26], [5.04, 2.76, 7.9], [5.97, 3.99, 9.98], [9.74, 1.3, 8.03], [6.59, 0.47, 6.03], [3.98, 0.28, 8.2], [1.42, 10.02, 8.86], [1.79, 2.19, 2.24], [8.36, 2.69, 6.08], [3.16, 10.16, 3.92], [8.82, 3.42, 9.79], [5.51, 4.42, 2.78], [3.51, 8.47, 9.64], [4.47, 1.86, 2.9], [2.51, 7.77, 2.67], [1.23, 4.93, 1.57], [1.83, 2.51, 7.8], [5.96, 9.01, 3.86], [7.85, 4.51, 4.65], [0.98, 4.69, 9.27], [9.06, 6.51, 5.84], [5.96, 6.45, 4.02], [9.11, 5.83, 8.25], [5.71, 9.26, 0.07], [4.98, 4.32, 5.53], [1.11, 7.99, 4.99], [7.05, 1.91, 3.65], [0.58, 10.06, 2.43], [8.19, 9.56, 8.45], [3.11, 5.42, 3.18], [8.17, 6.65, 2.83], [4.75, 6.4, 8.04], [8.04, 4.22, 1.97], [10.31, 3.96, 6.95], [3.42, 3.61, 0.8], [6.68, 7.92, 6.4]], "Ti": [[8.54, 2.69, 4.14], [5.06, 4.45, 7.28], [4.96, 4.71, 1.06], [9.65, 5.45, 2.19], [8.56, 4.68, 6.44], [0.02, 2.96, 8.6]]}}, "density": {"method": "The volume that VASP's r²SCAN+rVV10 gave after the learned potential's quench.", "known_error": "It was 4% from the measured density (root mean square) in 45 oxide glasses and dense films.", "g_per_cm3": 4.77}, "thermal_conductivity": {"method": "Calculated by the harmonic theory of Allen and Feldman, in r²SCAN+rVV10 without spin, by our plane-wave PAW DFT code. That relaxed the cell's atoms again at its volume, to 0.003 eV/Å, and found its force constants by perturbation theory, at 500 eV and Γ. They were interpolated to 4×4×4 wavevectors, with the long-ranged forces of the Born charges. A mode's diffusivity sums its couplings to the others by the heat flux, and we gave that sum's delta function a Gaussian's standard deviation of 1.4 meV, which is four spacings of the lower half of the modes. The modes have Bose–Einstein statistics, and the structure is frozen at every temperature. Anharmonicity, the long free paths of sound waves, any electrons' heat and a film's interfaces are left out.", "known_error": "It usually reads low, and it failed its check on films. For about 55 bulk oxide glasses at room temperature, it gave a median 0.8 of the measured value, and 0.65 to 1.1 for eight in ten. About a quarter of those were measured as diffusivities, which we multiplied by our own heat capacities. For 19 oxide and nitride films the median was 0.8 too, but that range was 0.5 to 1.6, and it predicted the changes between one laboratory's films no better than assuming none. In–Zn and In–Ga–Zn oxides read 0.45 to 0.75, and no oxide of Hf or Zr could be checked. Other temperatures are nearly unchecked, and the cold values can be much lower still, as Si₃N₄'s was at 100 K.", "at_300_k_w_per_m_k": 1.15, "along_x_y_and_z_at_300_k_w_per_m_k": [1.12, 1.21, 1.12], "by_temperature_w_per_m_k": {"100 K": 0.431, "150 K": 0.684, "200 K": 0.885, "250 K": 1.04, "300 K": 1.15, "400 K": 1.3, "500 K": 1.38, "600 K": 1.43}}, "dielectric_response": {"method": "Perturbation theory in r²SCAN+rVV10 by our DFT code, on a shifted 2×2×2 mesh, with the ions' part from the harmonic modes at Γ. One soft mode can dominate that part in a cell.", "known_error": "These weren't themselves checked against measurements. In 356 oxide cells both constants were a median 2% above those of a method in VASP, whose static constant erred by about 25% against measured oxides. That one was 1.6 to 1.8 times too high for five of nine films with much La or Zr, and only 0.4 to 0.6 of the four highest measured constants, those of Nb₂O₅, SrTa₂O₆, LaLuO₃ and a bismuth borate.", "electronic_dielectric_constant": 3.59, "static_dielectric_constant": 13.1, "mean_born_charges_e": {"Al": 2.97, "Hf": 4.66, "O": -2.1, "Ti": 4.42}}, "run_times": ["r²SCAN+rVV10 relaxation, perturbation theory with a field and Allen–Feldman sums in our DFT code (99 atoms): 430 s on 16 vCPUs (AMD EPYC)."]}